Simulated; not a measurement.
{"formula": "MoSb", "space_group": "P4/nmm", "property": "orbital make-up of the electronic states", "method": {"name": "r²SCAN+rVV10, with Löwdin's projections of the states", "program": "our DFT code", "known_error": "In our tests on 61 crystals, our DFT code and VASP agreed within 0.05 eV on a centre and 1 point on a share nine times in ten, but another choice of orbitals often changes a share by 10 to 60% of itself, and typically moves a centre by 0.1 eV, or by 0.3 for an early metal's d and 0.7 for a metal's p."}, "notes": ["Our DFT code projects the states on free atoms' orbitals, made orthogonal by Löwdin's method, and our own script averages over energy, so counts and shares are approximate.", "A shell's centre is the mean energy of the middle 80% of its filled states, over all its element's atoms, and its marks are the means around their 10% and 90% points. Its count includes its share of the bonds, so a formally empty shell has one too.", "Energies are from the Fermi level, and states are counted down to −17 eV. A shell may have gaps between its marks, so its centre is a mean and needn't be a level. Weight in a distant band can pull a mark far out, and the centre too.", "Densities of states are of both spins, and are converged to about 5%, except beside narrow peaks and in dips. Those at the Fermi level are averaged over about 0.1 eV, so beside a steep edge they take in its tail.", "The rest of the states lies in shells that aren't named, such as most elements' outer s, or in no orbital, as between the atoms. Most metals' empty p shells aren't projected on, so their neighbours' counts and shares take in part of that weight.", "These states are calculated without spin–orbit coupling, which would split Sb 5p."], "values": {"filled_shells": {"Mo 4d": {"electrons_per_atom": 5.3, "centre_eV": -2.77, "lower_mark_eV": -5.4, "upper_mark_eV": -0.8}, "Sb 5s": {"electrons_per_atom": 1.7, "centre_eV": -9.2, "lower_mark_eV": -11.7, "upper_mark_eV": -2.6}, "Sb 5p": {"electrons_per_atom": 3.1, "centre_eV": -3.64, "lower_mark_eV": -7.1, "upper_mark_eV": -1.1}}, "states_at_the_fermi_level_per_eV_per_atom": 0.49, "mean_states_per_eV_per_atom_in_ranges_from_the_fermi_level": {"−1.5 to 0 eV": 0.56, "−0.3 to 0 eV": 0.43, "0 to 0.3 eV": 0.58, "0 to 1.5 eV": 0.72}, "shares_at_the_fermi_level_percent": {"Mo 4d": 74, "Sb 5p": 17, "Sb 5s": 3, "the rest": 6}, "states_at_the_fermi_level_per_eV_per_atom_of_its_element": {"Mo 4d": 0.72, "Sb 5s": 0.03, "Sb 5p": 0.17}}, "structure": {"origin_choice": 2, "cell": {"a": 3.228, "c": 8.054}, "sites": [["Mo", "2c", 0.25, 0.25, 0.0844], ["Sb", "2c", 0.25, 0.25, 0.6927]], "relaxed_in": "r²SCAN+rVV10", "starting_structure": "a calculated one from the Alexandria database"}, "ground_state": {"method": "r²SCAN+rVV10", "program": "our DFT code", "energy_above_hull_meV_per_atom": 115, "magnetic_order": "none"}, "notes_on_the_results": {"notes": ["Within 1.5 eV of the Fermi level the density of states, per eV and atom and averaged over about 0.1 eV, is highest (1.16) at +1.30 eV. Within 1.5 eV of the Fermi level it is lowest (0.42) at −0.20 eV."]}, "run_times": {"this_property": ["Our DFT code, r²SCAN+rVV10 single point with density of states (4 atoms, 605 k-points, 3,200-point k-mesh for the density of states): 20 s on 4 vCPUs (AMD EPYC)."]}}